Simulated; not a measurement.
{"series": "Pt(cyclo[CCHCHCHCH])* → Pt* + cyclo[CCHCHCHCH]*, on the clean faces of conductors", "what_changes": "the face", "about": "These values are gathered from the members' own records, and the series may have further members that aren't given here. A pair of members is compared in the methods that have both. The methods disagree on it if two put it in opposite orders, each by more than any stated margin, and it's otherwise too close to tell if one is within that margin. Signs are counted likewise. A percentage is null where the mean size is within the margin. Agreement between methods doesn't show that they're right.", "quantities": [{"quantity": "the reaction's energy, in eV", "methods_and_checks": ["Plane-wave PAW DFT. rev-vdW-DF2 made the structures and vibrations, from starts that learned potentials proposed, and r²SCAN+rVV10, optB88-vdW and RPBE are single points on those structures. optB88-vdW is close kin to rev-vdW-DF2, so their agreement shows little, and RPBE has no dispersion, so it binds large fragments too weakly. A star marks what is adsorbed. Each fragment is alone in its cell on a clean face, where a film that grows is crowded and rough. Energies are electronic, with no zero-point energy unless they say so. Against 9 binding energies of H, O and small molecules on Ru, Rh and Ir, derived from measurements, the mean absolute error was 0.33 eV (29% of the mean size) in rev-vdW-DF2, 0.49 (43%) in r²SCAN+rVV10, 0.33 (29%) in optB88-vdW and 0.29 (25%) in RPBE. In rev-vdW-DF2, all of them were too strong. RPBE's error is mostly that of NH₃ and two alkanes, which it binds too weakly or not at all. In rev-vdW-DF2, 7 differences between them of over 0.2 eV (0.61 on average) were 25% off, and 100% had the right sign. So rev-vdW-DF2 missed our pass mark (0.2 eV and 25%, with differences under 50% off and 85% right in sign). Trends between faces are barely tested. No measured case had a halogen, a precursor or a large ligand, or was on Mo or a compound. In all 26 whole reactions that were checked against tabulated enthalpies (of metal halides, carbonyls and RuO₄), all four methods put the way from the gaseous precursor to the film too far uphill, by a mean 1.6 to 1.9 eV a molecule (47% to 57% of the mean size). Their spread doesn't show this error, and how it's shared among the steps is unknown."], "members": [{"member": "Pt(111)", "note": "Pt(cyclo[CCHCHCHCH])* has a ring that lies on the slab, and holds its Pt by only one carbon, so it's well on the way to splitting.", "rev-vdW-DF2": 0.63, "r²SCAN+rVV10": 0.54, "optB88-vdW": 0.67, "RPBE": 0.65}, {"member": "PtSi(011)", "rev-vdW-DF2": 0.57, "r²SCAN+rVV10": 0.65, "optB88-vdW": 0.48, "RPBE": 0.31}], "agreement": {"margin": 0.05, "all methods but RPBE": {"on_each_member's_sign": {"agree": 2, "disagree": 0}, "on_each_pair's_order": {"agree": 0, "disagree": 1}}, "all methods": {"on_each_member's_sign": {"agree": 2, "disagree": 0}, "on_each_pair's_order": {"agree": 0, "disagree": 1}}, "r²SCAN+rVV10 against rev-vdW-DF2": {"on_each_member's_sign": {"agree": 2, "disagree": 0}, "on_each_pair's_order": {"agree": 0, "disagree": 1}, "mean_difference": -0.005, "mean_absolute_difference_as_percent_of_the_mean_size": 14.2, "mean_absolute_difference_in_changes_between_members_as_percent_of_their_mean_size": 283.3}, "optB88-vdW against rev-vdW-DF2": {"on_each_member's_sign": {"agree": 2, "disagree": 0}, "on_each_pair's_order": {"agree": 1, "disagree": 0}, "mean_difference": -0.025, "mean_absolute_difference_as_percent_of_the_mean_size": 10.8, "mean_absolute_difference_in_changes_between_members_as_percent_of_their_mean_size": 216.7}, "RPBE against rev-vdW-DF2": {"on_each_member's_sign": {"agree": 2, "disagree": 0}, "on_each_pair's_order": {"agree": 1, "disagree": 0}, "mean_difference": -0.12, "mean_absolute_difference_as_percent_of_the_mean_size": 23.3, "mean_absolute_difference_in_changes_between_members_as_percent_of_their_mean_size": 466.7}}}, {"quantity": "the barrier, as the rise from the reactants to the highest of them, the top and the products, in eV", "methods_and_checks": ["Plane-wave PAW DFT. rev-vdW-DF2 made the structures and vibrations, from starts that learned potentials proposed, and r²SCAN+rVV10, optB88-vdW and RPBE are single points on those structures. optB88-vdW is close kin to rev-vdW-DF2, so their agreement shows little, and RPBE has no dispersion, so it binds large fragments too weakly. A star marks what is adsorbed. Each fragment is alone in its cell on a clean face, where a film that grows is crowded and rough. Energies are electronic, with no zero-point energy unless they say so. Against 15 barriers of small molecules on Ru, Rh, Ir and NiAl, derived from measurements (three are those of functionals that match molecular beams, one of them RPBE), the mean absolute error was 0.41 eV (46% of the mean size) in rev-vdW-DF2, 0.50 (55%) in r²SCAN+rVV10, 0.35 (39%) in optB88-vdW and 0.16 (18%) in RPBE. On average rev-vdW-DF2 put the 7 from the gas 0.56 eV (77%) too low, the 5 splittings on the surface 0.29 eV (31%) too low and the 3 recombinations 0.28 eV (22%) too high. In rev-vdW-DF2, 29 differences between them of over 0.2 eV (0.87 on average) were 58% off, and 86% had the right sign. So rev-vdW-DF2 missed our pass mark (0.2 eV and 25%, with differences under 50% off and 85% right in sign). RPBE met it. Trends between faces are barely tested. No measured case had a halogen, a precursor or a large ligand, or was on Mo or a silicide. In all 26 whole reactions that were checked against tabulated enthalpies (of metal halides, carbonyls and RuO₄), all four methods put the way from the gaseous precursor to the film too far uphill, by a mean 1.6 to 1.9 eV a molecule (47% to 57% of the mean size). Their spread doesn't show this error, and how it's shared among the steps is unknown."], "members": [{"member": "Pt(111)", "note": "Pt(cyclo[CCHCHCHCH])* has a ring that lies on the slab, and holds its Pt by only one carbon, so it's well on the way to splitting. On a rigid slab the saddle has no imaginary mode, so its lowest one is left out of the rates.", "rev-vdW-DF2": 0.96, "r²SCAN+rVV10": 0.98, "optB88-vdW": 0.92, "RPBE": 0.85}, {"member": "PtSi(011)", "note": "On a rigid slab the saddle has no imaginary mode, so its lowest one is left out of the rates.", "rev-vdW-DF2": 0.87, "r²SCAN+rVV10": 0.94, "optB88-vdW": 0.76, "RPBE": 0.57}], "agreement": {"margin": 0.05, "all methods but RPBE": {"on_each_member's_sign": {"agree": 2, "disagree": 0}, "on_each_pair's_order": {"agree": 0, "disagree": 0, "too_close_to_tell": 1}}, "all methods": {"on_each_member's_sign": {"agree": 2, "disagree": 0}, "on_each_pair's_order": {"agree": 0, "disagree": 0, "too_close_to_tell": 1}}, "r²SCAN+rVV10 against rev-vdW-DF2": {"on_each_member's_sign": {"agree": 2, "disagree": 0}, "on_each_pair's_order": {"agree": 0, "disagree": 0, "too_close_to_tell": 1}, "mean_difference": 0.045, "mean_absolute_difference_as_percent_of_the_mean_size": 4.9, "mean_absolute_difference_in_changes_between_members_as_percent_of_their_mean_size": 55.6}, "optB88-vdW against rev-vdW-DF2": {"on_each_member's_sign": {"agree": 2, "disagree": 0}, "on_each_pair's_order": {"agree": 1, "disagree": 0}, "mean_difference": -0.075, "mean_absolute_difference_as_percent_of_the_mean_size": 8.2, "mean_absolute_difference_in_changes_between_members_as_percent_of_their_mean_size": 77.8}, "RPBE against rev-vdW-DF2": {"on_each_member's_sign": {"agree": 2, "disagree": 0}, "on_each_pair's_order": {"agree": 1, "disagree": 0}, "mean_difference": -0.205, "mean_absolute_difference_as_percent_of_the_mean_size": 22.4, "mean_absolute_difference_in_changes_between_members_as_percent_of_their_mean_size": 211.1}}}]}